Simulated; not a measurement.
{"material": "A free film of anatase (I4₁/amd) TiO2 with (112) faces, 6 layers of cations thick, at its crystal's own lattice, with 1 × (HF taken up) on each face of the cell", "series": ["A free film of anatase (I4₁/amd) TiO2 with (112) faces, 6 layers of cations thick, at its crystal's own lattice, with both faces ended alike. What changes is the ending.", "A free film of anatase (I4₁/amd) TiO2 with (112) faces, 6 layers of cations thick, at its crystal's own lattice, with n × (HF taken up) on each face of the cell. What changes is the number n."], "method": "Plane-wave PAW DFT in VASP 6.6.1, with static nuclei and a 600 eV cutoff, on a neutral periodic film of Ti12O24F2H2 with 14 Å of vacuum and a dipole correction. It was cut from the crystal's r²SCAN+rVV10 structure (indexed on a cell of 3.775, 3.775 and 9.530 Å at 90.0°, 90.0° and 90.0°), with a face of 5.338 × 5.462 Å at 90.0°. Energies are on a 2×2 k-mesh that is shifted off Γ. Levels are on a 2×2 one with Γ, which can miss a band's edge, and so are HSE06's energies, as differences from r²SCAN+rVV10's. One-shot HSE06 is HSE06's energy and levels on r²SCAN+rVV10's orbitals, without self-consistency. There is no vibrational energy, substrate or electrode. The learned potential PET-MAD, with an electrostatic term of ours, relaxed 597 arrangements of a face on 2 cuts of the crystal, with the inside held, and then 53 whole films. With its steps, r²SCAN+rVV10 relaxed 3 structures, and this is the lowest that keeps the phase. The others ended +0.14 and +0.20 eV from it. No larger cell was searched, and no other phase unless the film fell into it. Every atom was free, with no symmetry. The other functionals' values are single points on that structure and on its crystal's. By our own marks, a film keeps its phase if at most a twentieth of its middle layers' bonds break, as few are new, and as vectors they lie within 0.35 Å of the crystal's on average. A bond that moves by over 1.2 Å counts as broken.", "known_errors": ["We have no measured energy for this sort of ending.", "The crystals' ionisation energies in HSE06, one-shot or self-consistent, against 9 from photoemission on oxides and GaN: 7% off on average (our mark is 10%), and 3 are too large in size; the changes between them are 71% off (mark 50%), and 24 of 27 go the right way. This missed our marks.", "A search with twice the effort, from another seed, found a lower form, by over 0.02 J/m², in 3 of 34 films with an ending or moved ions that keep their phase. The largest gain was 0.09 J/m², or 8% of their mean surface energy.", "The records give the forms so found, but a film with no such start may have missed as much.", "With hydrogen on the faces, the levels depend on which of several nearly tied arrangements is lowest. In 33 of our first 94 watered films with several forms, those within 0.1 eV of each other differed by over 0.5 eV in the vacuum's step, and by up to 1.9 eV, or 30% of an ionisation energy.", "In PBEsol, Quantum ESPRESSO's energies for each area differ from VASP's by 1.1% on average, in 82 of our bare films.", "On average over the 83 of our bare TiO2 films that had both, one-shot HSE06 differs from self-consistent HSE06 by 1.2% in the energy for each area, -0.04 eV (-0.4%) in the ionisation energy and +0.40 eV (+10.1%) in the gap.", "All these functionals put the anatase, brookite and α-PbO₂-type crystals under rutile, but calorimetry has the first two 27 and 7 meV per cation over it (Ranade et al., 2002), so comparisons of TiO2's phases are biased against rutile."], "thickness_at_the_crystal's_density_nm": 1.4, "r²SCAN+rVV10_phase": "Of the 36 bonds that its middle has as cut, it has broken 0, and it has made 0 new. As vectors they lie 0.04 Å from the crystal's. The coordination there is 6.0. So it keeps its phase.", "energies": {"about": "The film's energy over that of its crystal and the gases, for the area of its two faces, so it's their mean. The cell takes up 2 HF, as free molecules at 0 K.", "surface_energy_J_per_m2": {"r²SCAN+rVV10": 0.231, "r²SCAN": 0.101, "PBEsol": 0.058, "LDA": 0.085, "one-shot HSE06": 0.073, "HSE06": 0.078, "spread_as_percent_of_the_main_value": 75}, "the_compound's_usual_phase": "rutile (P4₂/mnm)", "the_film's_energy_over_that_phase's_crystal_and_the_gases_meV_per_cation": {"r²SCAN+rVV10": 65.7, "r²SCAN": -11.8, "PBEsol": -45.8, "LDA": -9.9, "one-shot HSE06": -68.5, "HSE06": -68.1}, "its_own_crystal's_part_of_that_meV_per_cation": {"r²SCAN+rVV10": -4.3, "r²SCAN": -42.5, "PBEsol": -63.4, "LDA": -35.8, "one-shot HSE06": -90.5, "HSE06": -91.7}, "coverage": "3.43 × (HF taken up) per nm²", "energy_of_the_change_from_the_bare_film_eV": {"for": "each (HF taken up)", "r²SCAN+rVV10": -1.728, "r²SCAN": -1.616, "PBEsol": -1.491, "LDA": -1.826, "one-shot HSE06": -1.43, "HSE06": -1.445, "methods_agree_on_the_sign": "yes"}}, "r²SCAN+rVV10_stress": {"about": "The film's stress beyond its crystal's, as the mean of its two faces. It's positive where a face would shrink, and x is along the cell's first axis.", "surface_stress_N_per_m": {"xx": -0.37, "yy": 0.3, "xy": 0.0}}, "levels_eV": {"the_top's_vacuum_over_the_bottom's": {"r²SCAN+rVV10": -0.01, "r²SCAN": -0.01, "PBEsol": -0.01, "LDA": -0.01, "HSE06": -0.01}, "about_the_edges": "Against the vacuum beside each face. The film's own edges are its last filled and first empty levels, wherever in the film they lie. The crystal's edges are those of the bulk, placed by the mean potential at the middle layers' cations, so they leave out surface states and confinement.", "the_film's_own_edges": {"r²SCAN+rVV10": {"top": {"ionisation_energy": 8.26, "electron_affinity": 5.51}, "bottom": {"ionisation_energy": 8.26, "electron_affinity": 5.52}, "gap": 2.74}, "one-shot HSE06": {"top": {"ionisation_energy": 8.95, "electron_affinity": 4.69}, "bottom": {"ionisation_energy": 8.96, "electron_affinity": 4.69}, "gap": 4.27}, "HSE06": {"top": {"ionisation_energy": 9.05, "electron_affinity": 5.16}, "bottom": {"ionisation_energy": 9.06, "electron_affinity": 5.16}, "gap": 3.89}}, "the_crystal's_edges": {"r²SCAN+rVV10": {"top": {"ionisation_energy": 8.28, "electron_affinity": 5.74}, "bottom": {"ionisation_energy": 8.29, "electron_affinity": 5.75}, "gap": 2.54}, "one-shot HSE06": {"top": {"ionisation_energy": 8.98, "electron_affinity": 4.92}, "bottom": {"ionisation_energy": 8.98, "electron_affinity": 4.92}, "gap": 4.06}, "HSE06": {"top": {"ionisation_energy": 9.08, "electron_affinity": 5.4}, "bottom": {"ionisation_energy": 9.09, "electron_affinity": 5.41}, "gap": 3.68}}, "change_in_the_crystal's_ionisation_energy_from_the_bare_film_as_the_faces'_mean": {"r²SCAN+rVV10": 0.11, "one-shot HSE06": 0.11, "HSE06": 0.13, "methods_agree_on_the_sign": "yes"}}, "r²SCAN+rVV10_structure": {"about": "Coordinations are Hoppe's effective ones, with their weighted bond lengths. An anion's charge is Bader's, with its hydrogens'. A face's anions are those down to 1.2 Å under its outer layer of cations.", "space_group_within_0.05_A": "P2_1", "its_cut_leaves_two_like_faces": true, "the_crystal": {"coordination": 6.0, "bond_A": 1.945, "bader_charge_e": 2.36, "anions": ["4 O on 3 cations at 1.95 Å, -1.18 e"]}, "layers_of_cations_from_the_top": {"coordination": [4.8, 5.9, 6.0, 6.0, 5.9, 4.8], "bond_A": [1.89, 1.941, 1.945, 1.945, 1.941, 1.89], "bader_charge_e": [2.32, 2.35, 2.36, 2.36, 2.35, 2.32]}, "spacings_between_them_A": [2.311, 2.327, 2.321, 2.327, 2.31], "their_changes_from_the_crystal's_percent": [-0.8, -0.1, -0.3, -0.1, -0.8], "each_face's_anions_and_any_foreign_ones_inside": {"top": ["1 F on 1 cation at 1.84 Å, -0.69 e", "1 O on 2 cations at 1.83 Å, -1.03 e", "2 O on 3 cations at 1.96 Å, -1.15 e", "1 OH on 2 cations at 1.99 Å, -0.58 e"], "bottom": ["1 F on 1 cation at 1.84 Å, -0.69 e", "1 O on 2 cations at 1.83 Å, -1.03 e", "2 O on 3 cations at 1.96 Å, -1.15 e", "1 OH on 2 cations at 1.99 Å, -0.58 e"]}, "cell_A": [[5.338, 0.0, 0.0], [0.0, 5.462, 0.0], [0.0, 0.0, 28.0]], "fractional_positions": {"F": "0.2469 0.4963 0.7501; 0.7466 0.9330 0.2499", "H": "0.5597 0.4652 0.7479; 0.0593 0.9646 0.2522", "O": "0.9669 0.9121 0.7429; 0.7301 0.4095 0.7399; 0.0010 0.2803 0.6704; 0.7517 0.7866 0.6701; 0.4855 0.1558 0.6624; 0.2450 0.6640 0.6601; 0.5039 0.5307 0.5908; 0.2500 0.0368 0.5895; 0.0029 0.4123 0.5758; 0.7454 0.9108 0.5757; 0.7479 0.2797 0.5071; 0.9978 0.7786 0.5064; 0.4979 0.6521 0.4937; 0.2480 0.1508 0.4930; 0.2450 0.5197 0.4245; 0.5026 0.0184 0.4242; 0.7499 0.3937 0.4106; 0.0036 0.9000 0.4093; 0.7450 0.7665 0.3400; 0.9849 0.2749 0.3376; 0.2522 0.6435 0.3301; 0.5008 0.1500 0.3296; 0.2295 0.0205 0.2602; 0.4652 0.5184 0.2571", "Ti": "0.9994 0.6279 0.7122; 0.7796 0.1116 0.7020; 0.4930 0.8470 0.6258; 0.2584 0.3507 0.6233; 0.9945 0.0944 0.5416; 0.7554 0.5964 0.5414; 0.2553 0.8341 0.4587; 0.4944 0.3363 0.4585; 0.7580 0.0798 0.3767; 0.9927 0.5836 0.3742; 0.2790 0.3187 0.2981; 0.4988 0.8023 0.2879"}}, "run_times": ["a crystal's r²SCAN+rVV10 relaxation in VASP, with steps from PET-MAD, 2 runs (6 atoms): 218 to 370 s each on 8 vCPUs (AMD EPYC, Intel Xeon).", "a search of the faces with the learned potential PET-MAD, 6 runs (36 to 40 atoms): 132 to 312 s each on 16 vCPUs (AMD EPYC, Intel Xeon).", "a film's r²SCAN+rVV10 relaxation in VASP, with steps from PET-MAD, 4 runs (36 to 40 atoms): 779 to 1,145 s each on 16 vCPUs (AMD EPYC, Intel Xeon).", "relaxations with the learned potential PET-MAD, 2 runs (40 atoms): 18 to 29 s each on 8 vCPUs (AMD EPYC).", "a film's single points in VASP, in r²SCAN+rVV10, r²SCAN, PBEsol and the LDA, with Bader's charges by critic2, 2 runs (36 to 40 atoms): 646 to 1,109 s each on 16 vCPUs (AMD EPYC).", "a film's one-shot HSE06 single point in VASP, after one in r²SCAN+rVV10, 2 runs (36 to 40 atoms): 437 to 699 s each on 16 vCPUs (AMD EPYC).", "a film's HSE06 single point in VASP, after one in r²SCAN+rVV10, 2 runs (36 to 40 atoms): 3,594 to 4,080 s each on 32 vCPUs (AMD EPYC).", "a crystal's single points in VASP, in r²SCAN+rVV10, r²SCAN, PBEsol and the LDA, with Bader's charges by critic2, 3 runs (6 atoms): 137 to 302 s each on 8 vCPUs (AMD EPYC).", "a crystal's one-shot HSE06 single point in VASP, after one in r²SCAN+rVV10, 3 runs (6 atoms): 66 to 351 s each on 8 vCPUs (AMD EPYC, Intel Xeon).", "a crystal's HSE06 single point in VASP, after one in r²SCAN+rVV10, 2 runs (6 atoms): 801 to 1,172 s each on 16 vCPUs (AMD EPYC).", "a crystal's HSE06 single point in VASP, after one in r²SCAN+rVV10 (6 atoms): 2,179 s on 32 vCPUs (AMD EPYC).", "a molecule's r²SCAN+rVV10 relaxation in VASP, and its single points in the other functionals (2 atoms): 496 s on 16 vCPUs (AMD EPYC)."]}